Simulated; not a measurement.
{"material": "amorphous La₀.₈Zr₀.₂O₁.₆ on 4H-SiC", "family": "amorphous insulators on GaN and silicon carbide", "design": {"channel": "4H-SiC", "host": "La", "guest": "Zr", "share": 0.2, "nitrogen": 0}, "what": "one periodic stack of partly crystallised La₀.₈Zr₀.₂O₁.₆ and 4H-SiC(0001), with two interfaces", "formula": "La28Zr7C120H24O68Si120", "method": "Quenched from the melt with the learned potential PET-MAD, and partly relaxed in r²SCAN with the channel's inner planes held. The barriers use this stack's line-up, HSE06 edges for the channel, and dielectric-dependent PBE0 edges for the vibrating glass. The channel is two mirrored halves, whose backs are capped with hydrogen and face each other across a gap.", "check_against_measurements": {"summary": "Barriers for holes were compared with 18 photoemission values from three groups, mostly of simple oxides on GaN. A change of insulator within one group's values was 0.63 eV off, against 1.03 eV for predicting no change, but among the metal oxides alone it was hardly better than predicting no change. Barriers for electrons failed the same check (1.6 eV off, no better than no change), and oxynitrides, the interface's own dipole and the other properties are unchecked.", "properties": {"barrier for holes": {"bar": "missed, with an error in a change of 0.63 eV, where 0.5 was allowed and predicting no change gives 1.03", "least_change_taken_as_resolved": "0.65 eV"}}, "failed": {"barrier for electrons": "an error in a change of 1.63 eV, against a bar of 0.50 and 1.60 for predicting no change"}}, "known_limit": "Against 12 measured cases on GaN and SiC, ten of this method's conduction edges were within about 0.8 eV, as often high as low. MgO's was about 3 eV too low, and that of an oxide of Al and Ti 1.5 eV too high. So a change in the barrier for electrons between insulators was no better than predicting none.", "caveats": ["By our own rule, a cell is partly crystallised if its cations' strongest Bragg peak is over half a perfect crystal's. Glassy ones have 0.15 to 0.4 of it, and some lie between.", "The hybrid's gaps of these glasses can miss those of real films by about 2 eV either way. Silica's is 9.9 eV against a measured 8.9 (Afanas'ev and Stesmans, 2000), and MgO's barriers on GaN are 2.3 eV for holes and 0.1 for electrons, against a measured 1.2 and 2.8 (Supardan and colleagues, 2019)."], "caution": "Some of these results are doubtful; see the notes after them.", "quench_ps": 14.1, "partly_crystallised": true, "strongest_bragg_peak_of_the_cations": 0.726, "barriers_ev": {"electrons": -0.404, "holes": 2.742}, "r2scan_gap_at_one_k_point_ev": 1.654, "largest_force_left_ev_angstrom": 0.402, "structure_from_learned_potential": {"lattice_angstrom": [[9.228, 5.328, 0.0], [-9.228, 5.328, 0.0], [0.0, 0.0, 46.121]], "sites_fractional": [["Si", 0.9969, 0.4953, 0.5931], ["Si", 0.1652, 0.8286, 0.5948], ["Si", 0.0039, 0.9994, 0.5948], ["Si", 0.1614, 0.3278, 0.5941], ["Si", 0.3288, 0.6592, 0.5963], ["Si", 0.3332, 0.1708, 0.5951], ["Si", 0.5054, 0.5033, 0.5948], ["Si", 0.6711, 0.8347, 0.5964], ["Si", 0.4975, 0.0009, 0.5935], ["Si", 0.6683, 0.3387, 0.5928], ["Si", 0.8387, 0.6671, 0.5929], ["Si", 0.8286, 0.1683, 0.5934], ["C", 0.1669, 0.6638, 0.581], ["C", 0.3311, 0.0003, 0.5815], ["C", 0.1666, 0.1658, 0.5804], ["C", 0.3328, 0.497, 0.5818], ["C", 0.4991, 0.8311, 0.583], ["C", 0.5, 0.3352, 0.5806], ["C", 0.67, 0.6697, 0.581], ["C", 0.8348, 0.0012, 0.5819], ["C", 0.663, 0.1671, 0.5799], ["C", 0.8341, 0.5, 0.5791], ["C", 0.0032, 0.8345, 0.5802], ["C", 0.9977, 0.3301, 0.5798], ["Si", 0.167, 0.6663, 0.5399], ["Si", 0.3326, 0.0002, 0.54], ["Si", 0.1666, 0.1664, 0.5397], ["Si", 0.3331, 0.4995, 0.5402], ["Si", 0.4997, 0.8325, 0.5405], ["Si", 0.4996, 0.3337, 0.5397], ["Si", 0.6671, 0.6675, 0.5399], ["Si", 0.8336, 0.9999, 0.5402], ["Si", 0.6659, 0.1667, 0.5392], ["Si", 0.8334, 0.5, 0.5389], ["Si", 0.0009, 0.8339, 0.5395], ["Si", 0.9997, 0.3325, 0.5393], ["C", 0.1667, 0.5, 0.5261], ["C", 0.3333, 0.8333, 0.5261], ["C", 0.1667, 1.0, 0.5261], ["C", 0.3333, 0.3333, 0.5261], ["C", 0.5, 0.6667, 0.5261], ["C", 0.5, 0.1667, 0.5261], ["C", 0.6667, 0.5, 0.5261], ["C", 0.8333, 0.8333, 0.5261], ["C", 0.6667, 1.0, 0.5261], ["C", 0.8333, 0.3333, 0.5261], ["C", 0.0, 0.6667, 0.5261], ["C", 0.0, 0.1667, 0.5261], ["Si", 0.1667, 0.5, 0.485], ["Si", 0.3333, 0.8333, 0.485], ["Si", 0.1667, 1.0, 0.485], ["Si", 0.3333, 0.3333, 0.485], ["Si", 0.5, 0.6667, 0.485], ["Si", 0.5, 0.1667, 0.485], ["Si", 0.6667, 0.5, 0.485], ["Si", 0.8333, 0.8333, 0.485], ["Si", 0.6667, 1.0, 0.485], ["Si", 0.8333, 0.3333, 0.485], ["Si", 0.0, 0.6667, 0.485], ["Si", 0.0, 0.1667, 0.485], ["C", 0.1667, 0.6667, 0.4713], ["C", 0.3333, 0.0, 0.4713], ["C", 0.1667, 0.1667, 0.4713], ["C", 0.3333, 0.5, 0.4713], ["C", 0.5, 0.8333, 0.4713], ["C", 0.5, 0.3333, 0.4713], ["C", 0.6667, 0.6667, 0.4713], ["C", 0.8333, 0.0, 0.4713], ["C", 0.6667, 0.1667, 0.4713], ["C", 0.8333, 0.5, 0.4713], ["C", 0.0, 0.8333, 0.4713], ["C", 0.0, 0.3333, 0.4713], ["Si", 0.1667, 0.6667, 0.4304], ["Si", 0.3333, 0.0, 0.4304], ["Si", 0.1667, 0.1667, 0.4304], ["Si", 0.3333, 0.5, 0.4304], ["Si", 0.5, 0.8333, 0.4304], ["Si", 0.5, 0.3333, 0.4304], ["Si", 0.6667, 0.6667, 0.4304], ["Si", 0.8333, 0.0, 0.4304], ["Si", 0.6667, 0.1667, 0.4304], ["Si", 0.8333, 0.5, 0.4304], ["Si", 0.0, 0.8333, 0.4304], ["Si", 0.0, 0.3333, 0.4304], ["C", 1.0, 0.5, 0.4169], ["C", 0.1667, 0.8333, 0.4169], ["C", 0.0, 0.0, 0.4169], ["C", 0.1667, 0.3333, 0.4169], ["C", 0.3333, 0.6667, 0.4169], ["C", 0.3333, 0.1667, 0.4169], ["C", 0.5, 0.5, 0.4169], ["C", 0.6667, 0.8333, 0.4169], ["C", 0.5, 1.0, 0.4169], ["C", 0.6667, 0.3333, 0.4169], ["C", 0.8333, 0.6667, 0.4169], ["C", 0.8333, 0.1667, 0.4169], ["Si", 1.0, 0.5, 0.3758], ["Si", 0.1667, 0.8333, 0.3758], ["Si", 0.0, 0.0, 0.3758], ["Si", 0.1667, 0.3333, 0.3758], ["Si", 0.3333, 0.6667, 0.3758], ["Si", 0.3333, 0.1667, 0.3758], ["Si", 0.5, 0.5, 0.3758], ["Si", 0.6667, 0.8333, 0.3758], ["Si", 0.5, 1.0, 0.3758], ["Si", 0.6667, 0.3333, 0.3758], ["Si", 0.8333, 0.6667, 0.3758], ["Si", 0.8333, 0.1667, 0.3758], ["C", 0.1667, 0.6667, 0.3621], ["C", 0.3333, 0.0, 0.3621], ["C", 0.1667, 0.1667, 0.3621], ["C", 0.3333, 0.5, 0.3621], ["C", 0.5, 0.8333, 0.3621], ["C", 0.5, 0.3333, 0.3621], ["C", 0.6667, 0.6667, 0.3621], ["C", 0.8333, 0.0, 0.3621], ["C", 0.6667, 0.1667, 0.3621], ["C", 0.8333, 0.5, 0.3621], ["C", 0.0, 0.8333, 0.3621], ["C", 0.0, 0.3333, 0.3621], ["H", 0.1667, 0.6667, 0.3389], ["H", 0.3333, 0.0, 0.3389], ["H", 0.1667, 0.1667, 0.3389], ["H", 0.3333, 0.5, 0.3389], ["H", 0.5, 0.8333, 0.3389], ["H", 0.5, 0.3333, 0.3389], ["H", 0.6667, 0.6667, 0.3389], ["H", 0.8333, 0.0, 0.3389], ["H", 0.6667, 0.1667, 0.3389], ["H", 0.8333, 0.5, 0.3389], ["H", 0.0, 0.8333, 0.3389], ["H", 0.0, 0.3333, 0.3389], ["Si", 0.0025, 0.5014, 0.9978], ["Si", 0.1667, 0.8364, 0.9992], ["Si", 0.996, 0.9998, 0.9998], ["Si", 0.1673, 0.3351, 0.9993], ["Si", 0.3385, 0.6824, 0.0011], ["Si", 0.3346, 0.1651, 0.9997], ["Si", 0.4958, 0.5039, 0.9986], ["Si", 0.6669, 0.8358, 0.0005], ["Si", 0.5133, 0.0097, 0.0002], ["Si", 0.6681, 0.3384, 0.9993], ["Si", 0.831, 0.6698, 0.9976], ["Si", 0.8404, 0.1689, 0.0023], ["C", 0.1651, 0.6694, 0.0131], ["C", 0.3379, 0.0004, 0.013], ["C", 0.1668, 0.1672, 0.0128], ["C", 0.3321, 0.5062, 0.0127], ["C", 0.506, 0.8415, 0.0147], ["C", 0.4995, 0.3366, 0.0125], ["C", 0.6653, 0.667, 0.0128], ["C", 0.8331, 0.9996, 0.0149], ["C", 0.6738, 0.1754, 0.0142], ["C", 0.8361, 0.5048, 0.0118], ["C", 0.9989, 0.8344, 0.0127], ["C", 0.0045, 0.3386, 0.0139], ["Si", 0.1657, 0.6667, 0.0543], ["Si", 0.3341, 0.9997, 0.0542], ["Si", 0.1665, 0.1667, 0.0542], ["Si", 0.333, 0.501, 0.0541], ["Si", 0.5011, 0.8349, 0.0551], ["Si", 0.5, 0.3341, 0.054], ["Si", 0.6665, 0.6663, 0.0541], ["Si", 0.8332, 0.9995, 0.0551], ["Si", 0.6676, 0.1683, 0.0548], ["Si", 0.8341, 0.5011, 0.0537], ["Si", 0.9995, 0.8331, 0.0541], ["Si", 0.0013, 0.335, 0.0546], ["C", 0.1667, 0.5, 0.0681], ["C", 0.3333, 0.8333, 0.0681], ["C", 0.1667, 1.0, 0.0681], ["C", 0.3333, 0.3333, 0.0681], ["C", 0.5, 0.6667, 0.0681], ["C", 0.5, 0.1667, 0.0681], ["C", 0.6667, 0.5, 0.0681], ["C", 0.8333, 0.8333, 0.0681], ["C", 0.6667, 1.0, 0.0681], ["C", 0.8333, 0.3333, 0.0681], ["C", 0.0, 0.6667, 0.0681], ["C", 0.0, 0.1667, 0.0681], ["Si", 0.1667, 0.5, 0.1092], ["Si", 0.3333, 0.8333, 0.1092], ["Si", 0.1667, 1.0, 0.1092], ["Si", 0.3333, 0.3333, 0.1092], ["Si", 0.5, 0.6667, 0.1092], ["Si", 0.5, 0.1667, 0.1092], ["Si", 0.6667, 0.5, 0.1092], ["Si", 0.8333, 0.8333, 0.1092], ["Si", 0.6667, 1.0, 0.1092], ["Si", 0.8333, 0.3333, 0.1092], ["Si", 0.0, 0.6667, 0.1092], ["Si", 0.0, 0.1667, 0.1092], ["C", 0.1667, 0.6667, 0.1229], ["C", 0.3333, 0.0, 0.1229], ["C", 0.1667, 0.1667, 0.1229], ["C", 0.3333, 0.5, 0.1229], ["C", 0.5, 0.8333, 0.1229], ["C", 0.5, 0.3333, 0.1229], ["C", 0.6667, 0.6667, 0.1229], ["C", 0.8333, 0.0, 0.1229], ["C", 0.6667, 0.1667, 0.1229], ["C", 0.8333, 0.5, 0.1229], ["C", 0.0, 0.8333, 0.1229], ["C", 0.0, 0.3333, 0.1229], ["Si", 0.1667, 0.6667, 0.1638], ["Si", 0.3333, 0.0, 0.1638], ["Si", 0.1667, 0.1667, 0.1638], ["Si", 0.3333, 0.5, 0.1638], ["Si", 0.5, 0.8333, 0.1638], ["Si", 0.5, 0.3333, 0.1638], ["Si", 0.6667, 0.6667, 0.1638], ["Si", 0.8333, 0.0, 0.1638], ["Si", 0.6667, 0.1667, 0.1638], ["Si", 0.8333, 0.5, 0.1638], ["Si", 0.0, 0.8333, 0.1638], ["Si", 0.0, 0.3333, 0.1638], ["C", 1.0, 0.5, 0.1773], ["C", 0.1667, 0.8333, 0.1773], ["C", 0.0, 0.0, 0.1773], ["C", 0.1667, 0.3333, 0.1773], ["C", 0.3333, 0.6667, 0.1773], ["C", 0.3333, 0.1667, 0.1773], ["C", 0.5, 0.5, 0.1773], ["C", 0.6667, 0.8333, 0.1773], ["C", 0.5, 1.0, 0.1773], ["C", 0.6667, 0.3333, 0.1773], ["C", 0.8333, 0.6667, 0.1773], ["C", 0.8333, 0.1667, 0.1773], ["Si", 1.0, 0.5, 0.2184], ["Si", 0.1667, 0.8333, 0.2184], ["Si", 0.0, 0.0, 0.2184], ["Si", 0.1667, 0.3333, 0.2184], ["Si", 0.3333, 0.6667, 0.2184], ["Si", 0.3333, 0.1667, 0.2184], ["Si", 0.5, 0.5, 0.2184], ["Si", 0.6667, 0.8333, 0.2184], ["Si", 0.5, 1.0, 0.2184], ["Si", 0.6667, 0.3333, 0.2184], ["Si", 0.8333, 0.6667, 0.2184], ["Si", 0.8333, 0.1667, 0.2184], ["C", 0.1667, 0.6667, 0.232], ["C", 0.3333, 0.0, 0.232], ["C", 0.1667, 0.1667, 0.232], ["C", 0.3333, 0.5, 0.232], ["C", 0.5, 0.8333, 0.232], ["C", 0.5, 0.3333, 0.232], ["C", 0.6667, 0.6667, 0.232], ["C", 0.8333, 0.0, 0.232], ["C", 0.6667, 0.1667, 0.232], ["C", 0.8333, 0.5, 0.232], ["C", 0.0, 0.8333, 0.232], ["C", 0.0, 0.3333, 0.232], ["H", 0.1667, 0.6667, 0.2552], ["H", 0.3333, 0.0, 0.2552], ["H", 0.1667, 0.1667, 0.2552], ["H", 0.3333, 0.5, 0.2552], ["H", 0.5, 0.8333, 0.2552], ["H", 0.5, 0.3333, 0.2552], ["H", 0.6667, 0.6667, 0.2552], ["H", 0.8333, 0.0, 0.2552], ["H", 0.6667, 0.1667, 0.2552], ["H", 0.8333, 0.5, 0.2552], ["H", 0.0, 0.8333, 0.2552], ["H", 0.0, 0.3333, 0.2552], ["O", 0.754, 0.8546, 0.7425], ["La", 0.2797, 0.5461, 0.9357], ["La", 0.5853, 0.4476, 0.9265], ["O", 0.6692, 0.341, 0.9634], ["O", 0.8739, 0.3176, 0.7419], ["O", 0.6788, 0.8376, 0.6325], ["La", 0.7359, 0.8697, 0.7984], ["O", 0.0946, 0.5601, 0.7254], ["O", 0.412, 0.1981, 0.9112], ["Zr", 0.8012, 0.8724, 0.9328], ["O", 0.3691, 0.4788, 0.8949], ["O", 0.9877, 0.4808, 0.6277], ["O", 0.519, 0.5119, 0.6303], ["O", 0.6356, 0.2313, 0.8228], ["La", 0.9848, 0.9188, 0.8645], ["O", 0.9328, 0.4017, 0.8483], ["O", 0.1709, 0.427, 0.7777], ["Zr", 0.6251, 0.1848, 0.6547], ["La", 0.2663, 0.7816, 0.8588], ["O", 0.6956, 0.0748, 0.6816], ["La", 0.9376, 0.1224, 0.6609], ["O", 0.5116, 0.8735, 0.8264], ["La", 0.3924, 0.1893, 0.8629], ["O", 0.007, 0.1475, 0.737], ["O", 0.6494, 0.4605, 0.7443], ["O", 0.9997, 0.9025, 0.9135], ["O", 0.314, 0.3891, 0.7242], ["O", 0.7523, 0.8765, 0.849], ["La", 0.2539, 0.8112, 0.7352], ["Zr", 0.9809, 0.9353, 0.7335], ["O", 0.7851, 0.0262, 0.9077], ["O", 0.8627, 0.5036, 0.7835], ["O", 0.8547, 0.6669, 0.6277], ["O", 0.3306, 0.3343, 0.8305], ["O", 0.1984, 0.0146, 0.7228], ["O", 0.4611, 0.9926, 0.8801], ["O", 0.7151, 0.0654, 0.7839], ["O", 0.4794, 0.5052, 0.963], ["O", 0.3308, 0.1795, 0.6306], ["O", 0.2373, 0.7543, 0.7939], ["La", 0.013, 0.7487, 0.7993], ["La", 0.155, 0.3536, 0.8591], ["O", 0.1642, 0.8381, 0.9635], ["La", 0.5532, 0.6199, 0.8611], ["O", 0.4065, 0.2107, 0.7804], ["La", 0.7774, 0.2405, 0.9353], ["La", 0.4885, 0.8213, 0.6635], ["O", 0.2331, 0.7163, 0.9081], ["O", 0.9359, 0.9112, 0.6901], ["O", 0.1559, 0.1541, 0.8794], ["O", 0.41, 0.7235, 0.7538], ["La", 0.3709, 0.9605, 0.9332], ["O", 0.808, 0.1723, 0.6288], ["La", 0.3357, 0.4121, 0.6618], ["La", 0.5379, 0.6184, 0.7364], ["O", 0.332, 0.1495, 0.9645], ["La", 0.2127, 0.9907, 0.6635], ["O", 0.8601, 0.167, 0.9676], ["La", 0.8855, 0.3038, 0.7998], ["La", 0.1777, 0.1934, 0.7928], ["O", 0.0934, 0.3617, 0.6861], ["La", 0.0714, 0.5819, 0.6684], ["Zr", 0.8717, 0.514, 0.7366], ["La", 0.6096, 0.4303, 0.7997], ["O", 0.6673, 0.8368, 0.9651], ["O", 0.1654, 0.8193, 0.6303], ["O", 0.2985, 0.5888, 0.8385], ["O", 0.6718, 0.3458, 0.6285], ["O", 0.8228, 0.674, 0.9616], ["O", 0.9899, 0.9441, 0.7822], ["O", 0.9969, 0.1801, 0.8237], ["La", 0.1705, 0.1501, 0.9323], ["O", 0.3228, 0.644, 0.6325], ["O", 0.6972, 0.6987, 0.9051], ["Zr", 0.8299, 0.5049, 0.8625], ["O", 0.4895, 0.0395, 0.7429], ["O", 0.8125, 0.4504, 0.9053], ["O", 0.1476, 0.3129, 0.6297], ["O", 0.5289, 0.6183, 0.7936], ["Zr", 0.1116, 0.372, 0.7298], ["La", 0.4717, 0.0256, 0.7952], ["O", 0.0053, 0.4962, 0.9616], ["O", 0.853, 0.5456, 0.6935], ["O", 0.0055, 0.699, 0.8708], ["O", 0.6065, 0.4327, 0.8655], ["O", 0.5202, 0.6413, 0.6862], ["O", 0.0141, 0.0007, 0.6305], ["O", 0.4781, 0.1838, 0.6813], ["O", 0.9794, 0.9927, 0.9642], ["O", 0.2037, 0.9574, 0.836], ["La", 0.7232, 0.0673, 0.7331], ["O", 0.5463, 0.032, 0.9648], ["Zr", 0.3295, 0.6228, 0.7946], ["La", 0.9982, 0.6762, 0.9281], ["La", 0.754, 0.6805, 0.6659], ["O", 0.2788, 0.8145, 0.6856], ["O", 0.1681, 0.3313, 0.9635], ["O", 0.9874, 0.74, 0.7452], ["La", 0.6778, 0.0393, 0.861], ["La", 0.4346, 0.2237, 0.7295], ["O", 0.7965, 0.639, 0.8289], ["O", 0.4971, 0.0104, 0.6304], ["O", 0.3527, 0.7212, 0.9664]]}, "structure_after_r2scan": {"lattice_angstrom": [[9.228, 5.328, 0.0], [-9.228, 5.328, 0.0], [0.0, 0.0, 46.121]], "sites_fractional": [["Si", 0.9952, 0.4997, 0.5933], ["Si", 0.1651, 0.8278, 0.5928], ["Si", 0.006, 0.9992, 0.5944], ["Si", 0.1648, 0.3332, 0.5948], ["Si", 0.3272, 0.6599, 0.5943], ["Si", 0.3308, 0.1649, 0.5949], ["Si", 0.5013, 0.5, 0.5946], ["Si", 0.6699, 0.8344, 0.5956], ["Si", 0.4973, 0.9982, 0.5945], ["Si", 0.6657, 0.3355, 0.5944], ["Si", 0.8356, 0.669, 0.5929], ["Si", 0.8309, 0.1695, 0.5953], ["C", 0.1648, 0.6628, 0.5797], ["C", 0.3324, 0.999, 0.581], ["C", 0.1672, 0.1678, 0.5807], ["C", 0.3332, 0.4978, 0.5809], ["C", 0.499, 0.8313, 0.5823], ["C", 0.4984, 0.3319, 0.5811], ["C", 0.6666, 0.6679, 0.5809], ["C", 0.8361, 0.0025, 0.5823], ["C", 0.6643, 0.1663, 0.5813], ["C", 0.83, 0.4996, 0.5798], ["C", 0.0017, 0.8336, 0.5796], ["C", 0.9979, 0.3326, 0.5811], ["Si", 0.1663, 0.6656, 0.5393], ["Si", 0.3333, 0.0001, 0.5398], ["Si", 0.1668, 0.1671, 0.5398], ["Si", 0.3332, 0.4993, 0.5399], ["Si", 0.4997, 0.8327, 0.5403], ["Si", 0.4995, 0.333, 0.5399], ["Si", 0.6663, 0.6669, 0.5399], ["Si", 0.8341, 0.0007, 0.5404], ["Si", 0.6662, 0.1667, 0.5399], ["Si", 0.8324, 0.4997, 0.5393], ["Si", 0.0003, 0.8336, 0.5392], ["Si", 0.9996, 0.3328, 0.5399], ["C", 0.1667, 0.5, 0.5261], ["C", 0.3333, 0.8333, 0.5261], ["C", 0.1667, 1.0, 0.5261], ["C", 0.3333, 0.3333, 0.5261], ["C", 0.5, 0.6667, 0.5261], ["C", 0.5, 0.1667, 0.5261], ["C", 0.6667, 0.5, 0.5261], ["C", 0.8333, 0.8333, 0.5261], ["C", 0.6667, 1.0, 0.5261], ["C", 0.8333, 0.3333, 0.5261], ["C", 0.0, 0.6667, 0.5261], ["C", 0.0, 0.1667, 0.5261], ["Si", 0.1667, 0.5, 0.485], ["Si", 0.3333, 0.8333, 0.485], ["Si", 0.1667, 1.0, 0.485], ["Si", 0.3333, 0.3333, 0.485], ["Si", 0.5, 0.6667, 0.485], ["Si", 0.5, 0.1667, 0.485], ["Si", 0.6667, 0.5, 0.485], ["Si", 0.8333, 0.8333, 0.485], ["Si", 0.6667, 1.0, 0.485], ["Si", 0.8333, 0.3333, 0.485], ["Si", 0.0, 0.6667, 0.485], ["Si", 0.0, 0.1667, 0.485], ["C", 0.1667, 0.6667, 0.4713], ["C", 0.3333, 0.0, 0.4713], ["C", 0.1667, 0.1667, 0.4713], ["C", 0.3333, 0.5, 0.4713], ["C", 0.5, 0.8333, 0.4713], ["C", 0.5, 0.3333, 0.4713], ["C", 0.6667, 0.6667, 0.4713], ["C", 0.8333, 0.0, 0.4713], ["C", 0.6667, 0.1667, 0.4713], ["C", 0.8333, 0.5, 0.4713], ["C", 0.0, 0.8333, 0.4713], ["C", 0.0, 0.3333, 0.4713], ["Si", 0.1667, 0.6667, 0.4304], ["Si", 0.3333, 0.0, 0.4304], ["Si", 0.1667, 0.1667, 0.4304], ["Si", 0.3333, 0.5, 0.4304], ["Si", 0.5, 0.8333, 0.4304], ["Si", 0.5, 0.3333, 0.4304], ["Si", 0.6667, 0.6667, 0.4304], ["Si", 0.8333, 0.0, 0.4304], ["Si", 0.6667, 0.1667, 0.4304], ["Si", 0.8333, 0.5, 0.4304], ["Si", 0.0, 0.8333, 0.4304], ["Si", 0.0, 0.3333, 0.4304], ["C", 1.0, 0.5, 0.4169], ["C", 0.1667, 0.8333, 0.4169], ["C", 0.0, 0.0, 0.4169], ["C", 0.1667, 0.3333, 0.4169], ["C", 0.3333, 0.6667, 0.4169], ["C", 0.3333, 0.1667, 0.4169], ["C", 0.5, 0.5, 0.4169], ["C", 0.6667, 0.8333, 0.4169], ["C", 0.5, 1.0, 0.4169], ["C", 0.6667, 0.3333, 0.4169], ["C", 0.8333, 0.6667, 0.4169], ["C", 0.8333, 0.1667, 0.4169], ["Si", 1.0, 0.5, 0.3758], ["Si", 0.1667, 0.8333, 0.3758], ["Si", 0.0, 0.0, 0.3758], ["Si", 0.1667, 0.3333, 0.3758], ["Si", 0.3333, 0.6667, 0.3758], ["Si", 0.3333, 0.1667, 0.3758], ["Si", 0.5, 0.5, 0.3758], ["Si", 0.6667, 0.8333, 0.3758], ["Si", 0.5, 1.0, 0.3758], ["Si", 0.6667, 0.3333, 0.3758], ["Si", 0.8333, 0.6667, 0.3758], ["Si", 0.8333, 0.1667, 0.3758], ["C", 0.1667, 0.6667, 0.3621], ["C", 0.3333, 0.0, 0.3621], ["C", 0.1667, 0.1667, 0.3621], ["C", 0.3333, 0.5, 0.3621], ["C", 0.5, 0.8333, 0.3621], ["C", 0.5, 0.3333, 0.3621], ["C", 0.6667, 0.6667, 0.3621], ["C", 0.8333, 0.0, 0.3621], ["C", 0.6667, 0.1667, 0.3621], ["C", 0.8333, 0.5, 0.3621], ["C", 0.0, 0.8333, 0.3621], ["C", 0.0, 0.3333, 0.3621], ["H", 0.1667, 0.6667, 0.3389], ["H", 0.3333, 0.0, 0.3389], ["H", 0.1667, 0.1667, 0.3389], ["H", 0.3333, 0.5, 0.3389], ["H", 0.5, 0.8333, 0.3389], ["H", 0.5, 0.3333, 0.3389], ["H", 0.6667, 0.6667, 0.3389], ["H", 0.8333, 0.0, 0.3389], ["H", 0.6667, 0.1667, 0.3389], ["H", 0.8333, 0.5, 0.3389], ["H", 0.0, 0.8333, 0.3389], ["H", 0.0, 0.3333, 0.3389], ["Si", 0.005, 0.4995, 0.999], ["Si", 0.1653, 0.8355, 0.9985], ["Si", 0.9916, 0.9943, 0.9998], ["Si", 0.1625, 0.325, 0.9994], ["Si", 0.3363, 0.6768, 0.0007], ["Si", 0.3373, 0.1693, 0.9997], ["Si", 0.4964, 0.5011, 0.9991], ["Si", 0.6649, 0.8335, 0.0007], ["Si", 0.5074, 0.005, 0.0008], ["Si", 0.6695, 0.3347, 0.9997], ["Si", 0.8295, 0.666, 0.9985], ["Si", 0.8375, 0.1677, 0.002], ["C", 0.1666, 0.6701, 0.0132], ["C", 0.3353, 0.0006, 0.0125], ["C", 0.1649, 0.1614, 0.013], ["C", 0.3293, 0.5008, 0.0122], ["C", 0.5026, 0.8371, 0.0146], ["C", 0.5021, 0.3366, 0.0132], ["C", 0.6645, 0.6657, 0.0132], ["C", 0.8313, 0.9986, 0.0146], ["C", 0.6705, 0.1704, 0.0143], ["C", 0.8365, 0.5021, 0.0121], ["C", 0.9976, 0.8314, 0.0127], ["C", 0.003, 0.3343, 0.0141], ["Si", 0.1662, 0.6673, 0.0543], ["Si", 0.3333, 0.9996, 0.0541], ["Si", 0.1659, 0.1653, 0.0542], ["Si", 0.3321, 0.4999, 0.054], ["Si", 0.5005, 0.8341, 0.055], ["Si", 0.5006, 0.3341, 0.0543], ["Si", 0.6663, 0.6661, 0.0543], ["Si", 0.8329, 0.9994, 0.055], ["Si", 0.6672, 0.1673, 0.0549], ["Si", 0.8341, 0.5006, 0.0539], ["Si", 0.9995, 0.8326, 0.0541], ["Si", 0.001, 0.334, 0.0547], ["C", 0.1667, 0.5, 0.0681], ["C", 0.3333, 0.8333, 0.0681], ["C", 0.1667, 1.0, 0.0681], ["C", 0.3333, 0.3333, 0.0681], ["C", 0.5, 0.6667, 0.0681], ["C", 0.5, 0.1667, 0.0681], ["C", 0.6667, 0.5, 0.0681], ["C", 0.8333, 0.8333, 0.0681], ["C", 0.6667, 1.0, 0.0681], ["C", 0.8333, 0.3333, 0.0681], ["C", 0.0, 0.6667, 0.0681], ["C", 0.0, 0.1667, 0.0681], ["Si", 0.1667, 0.5, 0.1092], ["Si", 0.3333, 0.8333, 0.1092], ["Si", 0.1667, 1.0, 0.1092], ["Si", 0.3333, 0.3333, 0.1092], ["Si", 0.5, 0.6667, 0.1092], ["Si", 0.5, 0.1667, 0.1092], ["Si", 0.6667, 0.5, 0.1092], ["Si", 0.8333, 0.8333, 0.1092], ["Si", 0.6667, 1.0, 0.1092], ["Si", 0.8333, 0.3333, 0.1092], ["Si", 0.0, 0.6667, 0.1092], ["Si", 0.0, 0.1667, 0.1092], ["C", 0.1667, 0.6667, 0.1229], ["C", 0.3333, 0.0, 0.1229], ["C", 0.1667, 0.1667, 0.1229], ["C", 0.3333, 0.5, 0.1229], ["C", 0.5, 0.8333, 0.1229], ["C", 0.5, 0.3333, 0.1229], ["C", 0.6667, 0.6667, 0.1229], ["C", 0.8333, 0.0, 0.1229], ["C", 0.6667, 0.1667, 0.1229], ["C", 0.8333, 0.5, 0.1229], ["C", 0.0, 0.8333, 0.1229], ["C", 0.0, 0.3333, 0.1229], ["Si", 0.1667, 0.6667, 0.1638], ["Si", 0.3333, 0.0, 0.1638], ["Si", 0.1667, 0.1667, 0.1638], ["Si", 0.3333, 0.5, 0.1638], ["Si", 0.5, 0.8333, 0.1638], ["Si", 0.5, 0.3333, 0.1638], ["Si", 0.6667, 0.6667, 0.1638], ["Si", 0.8333, 0.0, 0.1638], ["Si", 0.6667, 0.1667, 0.1638], ["Si", 0.8333, 0.5, 0.1638], ["Si", 0.0, 0.8333, 0.1638], ["Si", 0.0, 0.3333, 0.1638], ["C", 1.0, 0.5, 0.1773], ["C", 0.1667, 0.8333, 0.1773], ["C", 0.0, 0.0, 0.1773], ["C", 0.1667, 0.3333, 0.1773], ["C", 0.3333, 0.6667, 0.1773], ["C", 0.3333, 0.1667, 0.1773], ["C", 0.5, 0.5, 0.1773], ["C", 0.6667, 0.8333, 0.1773], ["C", 0.5, 1.0, 0.1773], ["C", 0.6667, 0.3333, 0.1773], ["C", 0.8333, 0.6667, 0.1773], ["C", 0.8333, 0.1667, 0.1773], ["Si", 1.0, 0.5, 0.2184], ["Si", 0.1667, 0.8333, 0.2184], ["Si", 0.0, 0.0, 0.2184], ["Si", 0.1667, 0.3333, 0.2184], ["Si", 0.3333, 0.6667, 0.2184], ["Si", 0.3333, 0.1667, 0.2184], ["Si", 0.5, 0.5, 0.2184], ["Si", 0.6667, 0.8333, 0.2184], ["Si", 0.5, 1.0, 0.2184], ["Si", 0.6667, 0.3333, 0.2184], ["Si", 0.8333, 0.6667, 0.2184], ["Si", 0.8333, 0.1667, 0.2184], ["C", 0.1667, 0.6667, 0.232], ["C", 0.3333, 0.0, 0.232], ["C", 0.1667, 0.1667, 0.232], ["C", 0.3333, 0.5, 0.232], ["C", 0.5, 0.8333, 0.232], ["C", 0.5, 0.3333, 0.232], ["C", 0.6667, 0.6667, 0.232], ["C", 0.8333, 0.0, 0.232], ["C", 0.6667, 0.1667, 0.232], ["C", 0.8333, 0.5, 0.232], ["C", 0.0, 0.8333, 0.232], ["C", 0.0, 0.3333, 0.232], ["H", 0.1667, 0.6667, 0.2552], ["H", 0.3333, 0.0, 0.2552], ["H", 0.1667, 0.1667, 0.2552], ["H", 0.3333, 0.5, 0.2552], ["H", 0.5, 0.8333, 0.2552], ["H", 0.5, 0.3333, 0.2552], ["H", 0.6667, 0.6667, 0.2552], ["H", 0.8333, 0.0, 0.2552], ["H", 0.6667, 0.1667, 0.2552], ["H", 0.8333, 0.5, 0.2552], ["H", 0.0, 0.8333, 0.2552], ["H", 0.0, 0.3333, 0.2552], ["O", 0.7372, 0.7846, 0.7437], ["La", 0.2741, 0.509, 0.9378], ["La", 0.5459, 0.3842, 0.9296], ["O", 0.6743, 0.3315, 0.964], ["O", 0.8598, 0.242, 0.743], ["O", 0.6786, 0.8423, 0.6315], ["La", 0.7168, 0.7952, 0.7986], ["O", 0.0821, 0.4816, 0.7242], ["O", 0.4155, 0.1305, 0.9114], ["Zr", 0.7784, 0.8201, 0.9334], ["O", 0.3369, 0.4021, 0.8982], ["O", 0.9797, 0.4964, 0.6281], ["O", 0.5076, 0.4984, 0.6305], ["O", 0.6138, 0.1564, 0.8243], ["La", 0.9747, 0.8617, 0.8632], ["O", 0.9132, 0.3386, 0.8494], ["O", 0.154, 0.3562, 0.7805], ["Zr", 0.6288, 0.1684, 0.657], ["La", 0.2437, 0.7121, 0.8583], ["O", 0.6692, 0.0283, 0.6831], ["La", 0.8896, 0.0381, 0.661], ["O", 0.4889, 0.7814, 0.8227], ["La", 0.383, 0.123, 0.8626], ["O", 0.995, 0.0728, 0.7413], ["O", 0.6349, 0.3902, 0.7429], ["O", 0.968, 0.8472, 0.913], ["O", 0.3006, 0.3179, 0.7275], ["O", 0.733, 0.8039, 0.85], ["La", 0.2362, 0.7352, 0.7337], ["Zr", 0.9628, 0.8609, 0.7337], ["O", 0.7633, 0.9801, 0.907], ["O", 0.8424, 0.4258, 0.7827], ["O", 0.845, 0.6779, 0.628], ["O", 0.3071, 0.261, 0.8315], ["O", 0.1811, 0.94, 0.724], ["O", 0.4482, 0.9167, 0.878], ["O", 0.7012, 0.9984, 0.7854], ["O", 0.4819, 0.4989, 0.9635], ["O", 0.3235, 0.1609, 0.6307], ["O", 0.2177, 0.681, 0.7953], ["La", 0.9931, 0.6694, 0.7975], ["La", 0.1382, 0.2821, 0.8599], ["O", 0.1624, 0.8413, 0.9621], ["La", 0.5279, 0.5561, 0.8625], ["O", 0.3898, 0.1418, 0.7819], ["La", 0.7271, 0.1761, 0.9338], ["La", 0.4827, 0.775, 0.6622], ["O", 0.2107, 0.6614, 0.9086], ["O", 0.917, 0.8409, 0.6903], ["O", 0.1499, 0.0874, 0.8806], ["O", 0.4003, 0.66, 0.756], ["La", 0.3611, 0.8922, 0.9317], ["O", 0.8152, 0.1721, 0.6316], ["La", 0.3338, 0.3386, 0.6616], ["La", 0.522, 0.5492, 0.7362], ["O", 0.3483, 0.178, 0.9643], ["La", 0.1928, 0.9385, 0.6643], ["O", 0.8526, 0.1706, 0.9669], ["La", 0.8756, 0.2362, 0.7999], ["La", 0.1588, 0.1204, 0.793], ["O", 0.0736, 0.2612, 0.6877], ["La", 0.0835, 0.4891, 0.6662], ["Zr", 0.8527, 0.433, 0.7346], ["La", 0.5934, 0.3607, 0.8007], ["O", 0.6623, 0.8307, 0.9652], ["O", 0.1651, 0.8143, 0.6278], ["O", 0.2813, 0.5186, 0.8409], ["O", 0.6641, 0.3352, 0.6307], ["O", 0.8193, 0.6673, 0.9623], ["O", 0.9743, 0.8667, 0.783], ["O", 0.974, 0.0995, 0.8265], ["La", 0.159, 0.0944, 0.9334], ["O", 0.3149, 0.6449, 0.63], ["O", 0.6507, 0.6426, 0.9078], ["Zr", 0.8132, 0.4449, 0.8632], ["O", 0.4718, 0.9687, 0.744], ["O", 0.787, 0.4005, 0.906], ["O", 0.1631, 0.3356, 0.6308], ["O", 0.5144, 0.5429, 0.7948], ["Zr", 0.0953, 0.2928, 0.7311], ["La", 0.4529, 0.9519, 0.7957], ["O", 0.0213, 0.4993, 0.9635], ["O", 0.824, 0.428, 0.6905], ["O", 0.9857, 0.6399, 0.8717], ["O", 0.589, 0.3735, 0.8629], ["O", 0.5139, 0.5835, 0.6869], ["O", 0.0232, 0.9983, 0.63], ["O", 0.4658, 0.1644, 0.6806], ["O", 0.9675, 0.9767, 0.9642], ["O", 0.1967, 0.8937, 0.8363], ["La", 0.7037, 0.9948, 0.7346], ["O", 0.5308, 0.0177, 0.9652], ["Zr", 0.3218, 0.5599, 0.7964], ["La", 0.9745, 0.6277, 0.9296], ["La", 0.7329, 0.5742, 0.6653], ["O", 0.2558, 0.7434, 0.6848], ["O", 0.1573, 0.3033, 0.9636], ["O", 0.9645, 0.6595, 0.7429], ["La", 0.6707, 0.9765, 0.86], ["La", 0.4162, 0.154, 0.7307], ["O", 0.7873, 0.5745, 0.8276], ["O", 0.4988, 0.001, 0.6313], ["O", 0.3482, 0.7061, 0.9655]]}, "definitions": "The barrier for holes is the channel's valence edge less the insulator's, and that for electrons is the insulator's conduction edge less the channel's. By our own rule, the glass's valence edge passes over one filled level for every 20 anions, which in oxides usually puts it 0.2 to 0.7 eV under the highest, and with nitrogen can put it further. Its conduction edge passes over up to as many empty levels that are spread over fewer than ten atoms.", "notes_on_the_results": {"caveats": ["Half or more of this design's stacks partly crystallised, so its mean barriers aren't those of a wholly amorphous insulator."]}, "run_times": ["r²SCAN and HSE06 on the channel's crystal (8 atoms): 8 s on 16 vCPUs (Intel Xeon).", "melt, quench and vibrations of the glass with PET-MAD, 6 runs (91 atoms): 1,679 to 1,784 s each on 4 vCPUs (AMD EPYC).", "r²SCAN relaxation of the glass in the DFT code, 6 runs (91 atoms): 136 to 759 s each on 16 vCPUs (AMD EPYC, Intel Xeon).", "levels of the glass in the DFT code, once with HSE06 and twice with dielectric-dependent PBE0, 6 runs (91 atoms): 269 to 463 s each on 16 vCPUs (AMD EPYC, Intel Xeon).", "melt and quench of the insulator on the channel with PET-MAD, 10 runs (271 atoms): 779 to 1,864 s each on 16 vCPUs (AMD EPYC, Intel Xeon).", "r²SCAN relaxation of the stack in the DFT code, 10 runs (367 atoms): 236 to 747 s each on 16 vCPUs (AMD EPYC, Intel Xeon)."]}